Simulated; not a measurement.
{"formula": "Y3ScO6", "space_group": "Cmc2_1", "property": "point defect", "of": {"defect": "Y on Sc's site"}, "method": {"name": "HSE06 supercell at one k-point, with the atoms held where r²SCAN left them after a search in PBEsol, and corrected for its size", "program": "VASP 6.6.1, with our DFT code for the band gap and the permittivities, and pydefect 0.10.1 for the correction"}, "notes": ["Charges from +2 to −2 were calculated, in a supercell of 80 atoms whose images lie 10.5 Å apart. There, at one mean-value k-point, away from Γ, VASP relaxed 16 defect structures with PBEsol, and then, with r²SCAN, the best at each charge that the defect held. A relaxation stops, often at its first step in the second functional, once it is predicted to gain under 4 meV more in the first or 8 meV in the second, and that gain is counted. One that runs out of steps may have up to 50 meV left. The size correction (after Kumagai and Oba) uses a static permittivity of 14.4 to 17.9 by axis.", "An electron that might trap itself beside it wasn't sought.", "The remaining notes are on the crystal's structure and ground state.", "The gap in r²SCAN is typically 20 to 30% too narrow, by our tests."], "caution": "Some of these results are doubtful; see the notes after them.", "values": {"stable_charges": null, "transition_levels": null}, "structure": {"cell": {"a": 8.909, "b": 10.938, "c": 5.533}, "sites": [["Y", "4a", 0, 0.1028, 0], ["Y", "8b", 0.1998, 0.3874, 0.053], ["Sc", "4a", 0, 0.3388, 0.57], ["O", "4a", 0, 0.2775, 0.2254], ["O", "4a", 0, 0.4825, 0.8346], ["O", "8b", 0.1557, 0.2477, 0.7494], ["O", "8b", 0.1608, 0.0147, 0.2743]], "relaxed_in": "r²SCAN", "starting_structure": "a calculated one from the Alexandria database"}, "ground_state": {"method": "r²SCAN", "program": "our DFT code", "energy_above_hull_meV_per_atom": 66, "magnetic_order": "none"}, "notes_on_the_results": {"notes": ["VASP then ran HSE06 on four of the defect's structures and on the perfect cell, with the atoms held. Those are the states that were stable in r²SCAN or might become so, and the hybrid hasn't tested any other charge. The valence-band top is the perfect cell's highest level, moved by r²SCAN's step from its k-point to the true top, and the gap of 5.4 eV is HSE06's by our DFT code.", "Its levels in HSE06 aren't settled, since the study in r²SCAN, with self-interaction taken out, traps a hole on it, and the hybrid binds it less than that study does, and by under 0.6 eV if at all, on a structure from that study.", "Counting from the valence-band top, the study from r²SCAN's energies, in the same gap, has (+1/0) at 0.57 eV. That study's energy at a charge of +1 isn't plain r²SCAN's, whose self-interaction tends to spread a carrier. The trapped hole's energy is taken from its orbital, as calculated in the same structure without that carrier. Not all of that study's levels are settled.", "These further numbers aren't settled. By HSE06's own states, at +2, +1 and 0, (+2/+1) lies 0.12 eV above the valence-band top, and (+1/0) lies 0.23 eV above the valence-band top.", "The remaining notes are on the crystal's structure and ground state.", "The crystal lies 66 meV per atom above another structure of this formula, one built by analogy with a form of Ho₃ScO₆, in space group R-3."], "on_the_method": {"known_error": "This sort of defect wasn't checked systematically, but donors' levels deeper than 0.1 eV were 0.3 eV from measured ones on average, and anion vacancies' 0.5 eV."}}, "run_times": {"this_property": ["Our DFT code, r²SCAN single point (20 atoms, 36 k-points): 12 s on 4 vCPUs (AMD EPYC).", "Our DFT code, HSE06 single point with band energies (20 atoms, 36 k-points, bands at 3 k-points): 87 s on 16 vCPUs (AMD EPYC).", "Our DFT code, r²SCAN single point with band energies (20 atoms, 64 k-points, bands at 4 k-points): 14 s on 4 vCPUs (AMD EPYC).", "Our DFT code, r²SCAN DFPT Γ-point phonons, permittivity and Born charges with their ground state (20 atoms, 36 k-points, further k-points of its own for the field's response): 52 s on 16 vCPUs (AMD EPYC).", "pydefect, finite-size charge corrections, 25 runs: 2 to 5 s each on 4 vCPUs, summing to 64 s.", "Its runs, timed or not, include those on the perfect crystal, and the semilocal search for the defect's structures."]}}